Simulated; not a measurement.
{"formula": "NaV2O5", "space_group": "Pmn2_1", "property": "refractive index and optical absorption", "method": {"name": "r²SCAN+U by independent particles, moved to HSE06's gap, without excitons, local fields, phonons or spin–orbit coupling", "program": "dft", "known_error": "We have no test on magnets, and in our tests on 54 other crystals with direct gaps over 1.2 eV, it missed the refractive index measured below the gap by 3% on average."}, "notes": ["HSE06 can hold up moments and open a false gap in a compound that is really a metal, as many with one d electron or a mixed valence are.", "The onsets share the error of HSE06's gap. In our tests on seven magnetic oxides of Ti or V, HSE06's gap was 0.9 to 2.2 eV wider than the measured one.", "The remaining notes are on the crystal's structure and ground state.", "r²SCAN+U can choose the wrong magnetic order, or give one to a crystal that really has none.", "A U can give moments to a compound with one d electron that really has none, as it does the metal SrVO₃, and VO₂, whose ions really pair."], "caution": "Some of these results are doubtful; see the notes after them.", "values": {"refractive_index_at_long_wavelengths": 2.25, "electronic_permittivity": 5.11, "refractive_index_at_589_nm": 2.98, "refractive_index_at_589_nm_by_polarisation": {"along a": 2.15, "along b": 2.19, "along c": 4.6}, "birefringence_at_long_wavelengths": 0.587, "birefringence_at_589_nm": 2.448, "abbe_number": null, "onset_of_direct_absorption_at_1_per_μm_eV": 2.21, "onset_above_band_gap_eV": 0.1, "onset_of_direct_absorption_at_10_per_μm_eV": 2.22, "direct_absorption_at_589_nm_per_μm": 0, "efficiency_of_an_ideal_solar_cell_0.5_μm_thick_by_direct_absorption_percent": 10.9}, "measured": ["Measured on NaV2O5 (Pmmn): electronic permittivity 4.9 (single crystal, along a, 300 K, oscillator fit to infrared reflectivity).", "Measured on NaV2O5 (Pmmn): electronic permittivity 7.7 (single crystal, along b, 300 K, oscillator fit to infrared reflectivity)."], "structure": {"cell": {"a": 3.592, "b": 4.828, "c": 11.264}, "sites": [["Na", "2a", 0, 0.1389, 0], ["V", "2a", 0, 0.388, 0.3529], ["V", "2a", 0, 0.3943, 0.6556], ["O", "2a", 0, 0.0567, 0.372], ["O", "2a", 0, 0.0639, 0.6392], ["O", "2a", 0, 0.4834, 0.8268], ["O", "2a", 0, 0.4901, 0.1825], ["O", "2a", 0, 0.5211, 0.5087]], "relaxed_in": "r²SCAN+U (U = 1 eV on V)", "starting_structure": "a calculated one from the Materials Project"}, "ground_state": {"method": "r²SCAN+U", "program": "dft", "energy_above_hull_meV_per_atom": 0, "magnetic_order": "antiferromagnetic"}, "notes_on_the_results": {"notes": ["Every transition is moved up by 1.14 eV, which makes the least direct gap 2.21 eV, as in HSE06. The band gap in HSE06 is 2.11 eV, and without phonons nothing is absorbed between the two.", "The transition across r²SCAN+U's least direct gap is weak: its Kane energy 2|p|²/m is 0.20 eV, as a mean over polarisations (0.00 along a, 0.00 along b and 0.60 along c). No transition at that point up to 3.0 eV higher has a mean Kane energy of 1 eV. But absorption is strong just above that gap, so the transition across the least direct gap doesn't describe the edge.", "Some polarisation reaches 1 per μm at 2.21 eV, but from 2.48 to 2.78 eV none does, and only at 3.52 eV do they all. By axis, it is first reached at 2.25 eV along a, 3.26 eV along b and 2.21 eV along c. In between, the strongest absorption falls back to 0.00 per μm, at 2.60 eV.", "Up to 9 eV, the mean ε₂, smoothed, has 5 peaks, of which the lowest in energy and the most prominent are 12 at 2.3 eV, 1.4 at 2.9 eV, 1.2 at 4.6 eV and 6.4 at 8.8 eV.", "The mean index doesn't rise from 656 nm to 486, where it is 2.61 and 1.50, so it has no Abbe number.", "The mean indices, the absorption, its onsets and the efficiency are from n and k averaged over the three principal polarisations, whose permittivities are the eigenvalues of the complex tensor. The electronic permittivity is the mean of those eigenvalues in the static limit, and so needn't be the mean index squared.", "Sunlight (AM1.5G) offers 12.3 mA/cm² above the band gap of 2.11 eV, of which a film 500 nm thick on a mirror, with no reflection at its front, absorbs 6.6 by direct transitions. With only the radiative loss of a perfect absorber with that gap, a film's efficiency would be 10.9%. That is as uncertain as the absorption near the edge.", "At photon energies where a polarisation has a negative ε₁ and an ε₂ under 0.05, it reflects light and hardly absorbs it, so its k counts as zero in the absorption, the onsets and the efficiency. That holds for a uniform film, and for these smeared lines, which have no far tails. Lines with tails could absorb much of that light, and so could a film of very fine grains, unless all three ε₁ are negative. Counting that k would raise the efficiency from 10.9 to 16.8%. Part of the solar current comes from photon energies at which a polarisation has a negative ε₁, and a flat face would reflect over 90% of its light. Leaving those k out would lower the efficiency from 10.9 to 9.1%.", "The shift exceeds the gap that it corrects, so the strength of the absorption near the edge is uncertain. Where that absorption is strong, the index is uncertain too, even at long wavelengths. In a magnet one shift for all transitions is crude, and those within an ion's own shell, which colour many such crystals, are missing. Its magnetic order, with its orbitals, has less symmetry than the given structure, and so adds to any difference between polarisations. Domains, or warmth, would average that part out.", "The order of its spins splits polarisations that the given structure makes alike, so the spread of the onsets is unsure, and the birefringence may owe something to that order."]}, "run_times": {"this_property": ["HSE06 single point with band energies (32 atoms, 18 k-points, bands at 6 k-points, spin-polarised): 2.6 min on 16 vCPUs (AMD EPYC).", "r²SCAN+U single point with independent-particle optics, 2 runs (32 atoms, 108 k-points, spin-polarised): 2.7 min (1 k-point for the optics, 80 empty bands) and 62 min (128 empty bands) on 16 vCPUs (AMD EPYC).", "Together these used 18 vCPU-hours."]}}